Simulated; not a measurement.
{"formula": "Cs2PSe5", "space_group": "P-1", "property": "surface energy and band edges", "of": {"face": "(1 0 0)", "termination": "Se, with Se at 0.81 Å beneath it as cut"}, "method": {"name": "r²SCAN+rVV10 on a slab", "program": "dft"}, "notes": ["The cut isn't flat, but goes round some atoms.", "The cut breaks 13.3 Cs–Se (3.67 to 4.10 Å) and 4.0 Se–Se (2.31 to 2.44 Å) bonds per nm², for the two new faces together.", "The slab is bare and stoichiometric. A learned potential (PET-OMat) chose its cut and starting positions, from which r²SCAN+rVV10 relaxed it, with its middle held.", "The remaining notes are on the crystal's structure and ground state.", "The gap in r²SCAN+rVV10 is typically 20 to 30% too narrow, by our tests."], "caution": "Some of these results are doubtful; see the notes after them.", "structure": {"cell": {"a": 7.371, "b": 7.434, "c": 10.161, "alpha": 85.92, "beta": 88.45, "gamma": 86.04}, "sites": [["Cs", "2i", 0.1954, 0.3562, 0.361], ["Cs", "2i", 0.2176, 0.7789, 0.9676], ["P", "2i", 0.2514, 0.2886, 0.7799], ["Se", "2i", 0.0198, 0.1648, 0.7061], ["Se", "2i", 0.2708, 0.276, 0.9956], ["Se", "2i", 0.3069, 0.5421, 0.6732], ["Se", "2i", 0.4006, 0.8936, 0.4586], ["Se", "2i", 0.4897, 0.908, 0.2383]], "relaxed_in": "r²SCAN+rVV10", "starting_structure": "a calculated one from the Materials Project", "slab": {"atoms": 48, "thickness_A": 22.1, "surface_cell": {"a": 7.43, "b": 10.16, "gamma": 85.9}}}, "values": {"surface_energy_J_per_m2": null, "ionisation_energy_eV": null, "electron_affinity_eV": null}, "ground_state": {"method": "r²SCAN+rVV10", "program": "dft", "energy_above_hull_meV_per_atom": 1, "magnetic_order": "none"}, "notes_on_the_results": {"notes": ["More than 3.5 Å below the face, neighbouring atoms move 0.5 Å against each other as the slab relaxes, so it may no longer be a piece of this crystal. So its figures are unreliable, and none is given as a value."], "on_the_method": {"known_error": "None applies, since it gives no value."}}, "run_times": {"this_property": ["The learned potential PET-OMat, first guess at the structure, which DFT may not use (16 atoms): 9 s on 4 vCPUs (AMD EPYC).", "The learned potential PET-OMat, screening and relaxations of candidate slabs, 3 runs (at most 128 atoms): from 60 s (1 face) to 6.3 min (16 faces) on 16 vCPUs (AMD EPYC), summing to 8.9 min.", "r²SCAN+rVV10 relaxation in a fixed cell (32 atoms, 6 k-points, cell with vacuum, 7 steps): 4 s on one H100 GPU.", "r²SCAN+rVV10 relaxation in a fixed cell (32 atoms, 6 k-points, cell with vacuum, 7 steps): 54 s on 16 vCPUs (Intel Xeon).", "r²SCAN+rVV10 single point, 4 runs: from 13 s (16 atoms, 24 k-points) to 49 s (32 atoms, 6 k-points, cell with vacuum) on 4 vCPUs, summing to 2.4 min.", "r²SCAN+rVV10 relaxation in a fixed cell, 10 runs (cell with vacuum): from 69 s (32 atoms, 6 k-points, 9 steps) to 4.7 min (48 atoms, 20 k-points, 7 steps) on 16 vCPUs (Intel Xeon), summing to 22 min.", "r²SCAN+rVV10 single point, 15 runs: from 10 s (16 atoms, 3×3×3 k-mesh) to 3.5 min (48 atoms, 64 k-points, cell with vacuum) on 16 vCPUs, summing to 18 min.", "r²SCAN+rVV10 single point with band energies, 3 runs (48 atoms, cell with vacuum): from 59 s to 91 s (both of those: 6 k-points, bands at 17 k-points) on 16 vCPUs, summing to 4.0 min.", "r²SCAN+rVV10 single point with band energies, 2 runs (16 atoms, 18 k-points, bands at 1 k-point): 16 s each on 4 vCPUs (Intel Xeon).", "HSE06 single point with band energies (16 atoms, 18 k-points, bands at 4 k-points): 37 s on 32 vCPUs (Intel Xeon).", "HSE06 single point, 4 runs (32 atoms, cell with vacuum): from 77 s (4 k-points) to 2.2 min (9 k-points) on 16 vCPUs, summing to 6.4 min.", "Together these used 17 vCPU-hours and 4 s of an H100.", "These runs were for 5 cuts of its faces together."]}}